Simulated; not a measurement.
{"title": "HF replacing CH₃ on (*O)₃Si(CH₃), with a second HF as the proton's relay, on amorphous SiO₂ with 4.1 Si–CH₃ per nm², at site 1", "sort": "exchange of an end group", "process": "chemical etching, by neutral molecules or atoms in a vacuum, with no ions, light or solvent", "equation": "(*O)₃Si(CH₃) + HF(g) + HF(g) → (*O)₃SiF + CH₄(g) + HF(g)", "notation": "A star marks an atom that is bound to the rest of the solid, a dot a dangling bond, and (g) one molecule or atom in the gas.", "surface": "amorphous SiO₂ with 4.1 Si–CH₃ per nm². The values are those of this slab's site 1 alone, and a glass's other sites can differ widely, even with the same formula.", "molecules": ["HF, hydrogen fluoride"], "series": [{"series": "A molecule breaks one of a surface atom's bonds (the etchant: HF; the surface: amorphous SiO₂ with 4.1 Si–CH₃ per nm²; the site: 1; the bond: to CH₃; the atom's end groups: (CH₃); the atom's bonds to the solid: 3)", "what_changes": "the proton's relay", "here": "HF"}, {"series": "A molecule breaks one of a surface atom's bonds (the etchant: HF; the proton's relay: HF; the atom's end groups: (CH₃); the atom's bonds to the solid: 3; the kind of bond: an end group's)", "what_changes": "the surface and its site", "here": "amorphous SiO₂ with 4.1 Si–CH₃ per nm²; site 1; (*O)₃Si(CH₃); bond to CH₃"}], "method": {"slab": "The slab was cut from a glass that the learned potential PET-MAD-S 1.6 quenched from the melt, and that r²SCAN+rVV10 relaxed to zero stress. Its lower part is held, and the cut bonds there are capped with H or OH. That potential chose which silanols to condense, and annealed the top, and r²SCAN+rVV10 then chose among several forms. CH₃ took the place of every silanol's OH, and one Si bears two. For this record DFT relaxed all but the 34 held atoms of the slab's 113 (Si₂₉C₆H₂₄O₅₄), in a periodic cell of 12.05 by 12.04 Å at 91° (1.45 nm²) that is 25 Å high. The cell's sides and the held atoms' places were set beforehand, with our DFT code, another plane-wave PAW code.", "dft": "Plane-wave PAW DFT in VASP 6.6.1, with a cutoff of 500 eV, the Γ point alone, Gaussian smearing of 0.01 eV and a dipole correction. Each gas is one molecule in a box, at the same cutoff. The PAW datasets are VASP's C_GW_new, F_GW_new, H_GW, O_GW_new and Si, whose projectors are applied in real space on slabs. Structures were converged on r²SCAN+rVV10's own forces, to 0.03 eV/Å unless a doubt says otherwise, by our optimiser, in which a learned potential only chooses the next point. Each energy is then a single point from a fresh start, with its total moment held at a whole number. Where a closed shell on a slab had orbitals that polarise easily, or a narrow gap, a start with opposed moments was tried too, and a triplet if that won, if the gap was narrow or, in r²SCAN+rVV10, if one atom had filled and empty levels close together. A molecule with a small gap was tried at other total moments. Other methods began from r²SCAN+rVV10's moments, and on a slab kept an open shell's total. The lowest state is given, and that search can miss a lower one. The values in HSE06-D3(BJ), rev-vdW-DF2 and RPBE are such single points on r²SCAN+rVV10's structures, and not those methods' own minima or saddles. RPBE has no dispersion term, so can put a state that dispersion binds, as it does a large adsorbed molecule, far too high. The values on a finer k-mesh are single points on the same structures. Short launches in RPBE start each run, seed its spins, and print the charges of r²SCAN+rVV10's orbitals, which they then hold still. Their energies and forces, of which VASP can warn, aren't used. HSE06's exact exchange is on VASP's coarser grid (PRECFOCK = Fast), which by an estimate puts about 1% of such cases off by 0.02 to 0.05 eV, or over 10% of a small value.", "search": "Paths were searched with the potential PET-MAD (PET-MAD-S 1.6, learned from r²SCAN without spin), with D3(BJ) added. From 1 choice of reacting atoms it relaxed 160 poses with the bonds half made, tried to climb from 10 of them to saddles, and drove the bonds from 16 other starts, and found 19 paths, repeats included. 2 of the lowest paths were then tried in DFT. The record gives one that runs downhill from the gas if there is one, and otherwise the lowest, preferring those without side reactions. Each saddle has a negative curvature in DFT, and was followed down on both sides. A lower path, or another reaction altogether, may exist. Any barrier between the gas and the path's start wasn't searched for in DFT. Beside those counts, a second search from 27 new starts, with another learned potential, offered DFT one further path. The lowest product was also sought by a second search, from new starts. Adsorbed forms were then sought again, by 234 relaxations on PET-MAD, this time also keeping those in which a proton passes to a base. DFT relaxed none of the new forms.", "clusters": "A value “on a cluster” is the slab's in HSE06-D3(BJ), plus the named method's less HSE06-D3(BJ)'s on CH8F2O3Si, which is cut from each structure around the reacting atoms, with H on its 3 cut bonds. A gas is its own cluster. Those runs are PySCF's, all-electron and scalar-relativistic (X2C), with density fitting and no counterpoise correction. The functionals are in x2c-TZVPPall with added diffuse functions, and the VV10 and rVV10 terms are evaluated on densities that were converged without them. CCSD(T) is on restricted Hartree–Fock orbitals in x2c-TZVPPall, with a frozen core, and without the empty natural orbitals that MP2 and HSE06 hardly fill. MP2 adds those orbitals and the step to x2c-QZVPPall with diffuse functions, without extrapolating. Whatever the cluster leaves out, such as most of a molecule's binding by dispersion, stays the hybrid's. As a test of the cut, the change from r²SCAN+rVV10 to HSE06-D3(BJ) in the barrier differs by 0.03 eV between cluster and slab, or 1% of that value. In six steps of deposition, ωB97M-V's values on a cluster lay a mean 0.07 eV (6%) from its values on the whole slab in our DFT code, mostly binding more, and 0.19 eV (25%) for one adsorption.", "zero_point_terms": "They are harmonic, from the vibrations of 12 atoms at and around the reacting bonds, with all the others held. DFT's are from central differences of 0.03 Å, which soften the turning of an X–H, so that a free H₂'s or HF's reads up to about 200i cm⁻¹. "}, "known_errors": ["Where 17 saddles from the same search were set against experiments, mostly for small molecules on silicon and metals, r²SCAN+rVV10's energy from the gas was off by 0.38 eV on average (70% of their mean size), and too low in 16. Against seven measured activation energies of eliminations from silanes, halodisilanes and germanes in the gas, r²SCAN+rVV10 with zero-point terms was off by 0.18 eV on average (8%), and missed our mark on the changes between like reactions (0.28 eV off, or about 100% of their mean size). On those molecules ωB97M-V (7%) and CCSD(T) (5%) met our marks. The highest step of one atom's removal didn't predict the measured activation energies of eight whole etches of Si and SiO₂, and missed our mark. Three of those, all by halogens or their atoms, had a stage for which no path to a stable product was found, and the other five were off by 0.8 eV on average (about 80%). These checks, and any counts of repeated searches, are from calculations in our DFT code, another code. The quickest 26 of 28 steps that were searched afresh in both codes had the same sort of outcome, though in one a search found only a part of the path. Their r²SCAN+rVV10 barriers and other energies differed by a mean 0.018 eV (under 2%), and by at most 0.05 eV but for two reaction energies (0.13 and 0.28 eV), whose searches probably found different products. The other 2 weren't compared.", "In a random 44 steps with a whole barrier, a harder search from another seed moved that by a mean 0.04 eV (3%), and lowered no highest saddle by over 0.05 eV, but in two it found only a barrier 0.3 or 0.5 eV (5 or 48%) higher. Of eight with a partial or stray path, it lowered one by 1.05 eV (75% of those barriers' mean). Of 11 with no barrier, it gave a saddle in one. ", "Energies are electronic ones, extrapolated to no smearing, with no zero-point, thermal or entropy terms and no spin–orbit coupling. They hold for this slab and coverage, and the slab's size wasn't varied for this case.", "A lower adsorbed form may still lie nearby. "], "doubts": ["This is one patch of 1.5 nm² of one glass, whose sites differ from each other and from other patches'. It has strained small rings, and hollows about 5 Å deep. Its CH₃ are crowded, so taking one off can also release strain."], "reacting_bonds": {"mechanism_searched": "The reacting Si atom gains F, and the C atom from which it parts gains H. The proton goes by way of a second HF, which takes it and gives up one of its own.", "site_and_mechanism": "by a relay", "bonds_to_form": ["Si79–F114", "F116–H115", "C90–H117"], "bonds_to_break": ["F114–H115", "F116–H117", "Si79–C90"]}, "outcome": "One saddle was found on the path.", "values": [{"quantity": "barrier", "definition": "The energy of the saddle less that of the path's start.", "eV": {"r²SCAN+rVV10": 2.23, "CCSD(T) on a cluster": 2.67, "HSE06-D3(BJ)": 2.44, "rev-vdW-DF2": 2.22, "RPBE": 2.48, "ωB97M-V on a cluster": 2.48, "r²SCAN+rVV10 on a finer k-mesh": 2.23}, "agreement": "The slab's 3 methods with dispersion span 0.22 eV, or 10% of r²SCAN+rVV10's value.", "zero_point_term_to_add_eV": {"r²SCAN+rVV10": -0.12}}, {"quantity": "saddle's energy from the gas", "definition": "The energy of the saddle less that of the reactants apart. It's negative where the saddle lies below the gas's level.", "eV": {"r²SCAN+rVV10": 1.29, "CCSD(T) on a cluster": 1.9, "HSE06-D3(BJ)": 1.59, "rev-vdW-DF2": 1.34, "RPBE": 2.03, "ωB97M-V on a cluster": 1.65, "r²SCAN+rVV10 on a finer k-mesh": 1.28}, "agreement": "The slab's 3 methods with dispersion agree on the sign, and span 0.30 eV, or 23% of r²SCAN+rVV10's value. RPBE, without dispersion, has the same sign as r²SCAN+rVV10.", "zero_point_term_to_add_eV": {"r²SCAN+rVV10": 0.03}}, {"quantity": "reverse barrier", "definition": "The energy of the saddle less that of the path's end.", "eV": {"r²SCAN+rVV10": 3.43, "CCSD(T) on a cluster": 3.95, "HSE06-D3(BJ)": 3.55, "rev-vdW-DF2": 3.28, "RPBE": 3.63, "ωB97M-V on a cluster": 3.67, "r²SCAN+rVV10 on a finer k-mesh": 3.43}, "agreement": "The slab's 3 methods with dispersion span 0.27 eV, or 8% of r²SCAN+rVV10's value.", "zero_point_term_to_add_eV": {"r²SCAN+rVV10": -0.1}}, {"quantity": "adsorption energy", "definition": "The energy of the path's start less that of the reactants apart. It's negative where the gas binds, before it reacts. Only places near the reacting sites were searched.", "eV": {"r²SCAN+rVV10": -0.94, "CCSD(T) on a cluster": -0.77, "HSE06-D3(BJ)": -0.85, "rev-vdW-DF2": -0.88, "RPBE": -0.45, "ωB97M-V on a cluster": -0.83, "r²SCAN+rVV10 on a finer k-mesh": -0.94}, "agreement": "The slab's 3 methods with dispersion agree on the sign, and span 0.09 eV, or 10% of r²SCAN+rVV10's value. RPBE, without dispersion, has the same sign as r²SCAN+rVV10.", "zero_point_term_to_add_eV": {"r²SCAN+rVV10": 0.15}}, {"quantity": "reaction energy", "definition": "The energy of the products apart less that of the reactants apart. It's negative where the step releases energy. The surface after was relaxed from this path's end, and may not be in its lowest form.", "eV": {"r²SCAN+rVV10": -1.71, "CCSD(T) on a cluster": -1.66, "HSE06-D3(BJ)": -1.55, "rev-vdW-DF2": -1.55, "RPBE": -1.66, "ωB97M-V on a cluster": -1.62, "r²SCAN+rVV10 on a finer k-mesh": -1.71}, "agreement": "The slab's 3 methods with dispersion agree on the sign, and span 0.16 eV, or 9% of r²SCAN+rVV10's value. RPBE, without dispersion, has the same sign as r²SCAN+rVV10.", "zero_point_term_to_add_eV": {"r²SCAN+rVV10": 0.04}}, {"quantity": "reaction energy before anything leaves", "definition": "The energy of the path's end less that of the reactants apart.", "eV": {"r²SCAN+rVV10": -2.14, "CCSD(T) on a cluster": -2.05, "HSE06-D3(BJ)": -1.96, "rev-vdW-DF2": -1.94, "RPBE": -1.6, "ωB97M-V on a cluster": -2.02, "r²SCAN+rVV10 on a finer k-mesh": -2.14}, "agreement": "The slab's 3 methods with dispersion agree on the sign, and span 0.20 eV, or 9% of r²SCAN+rVV10's value. RPBE, without dispersion, has the same sign as r²SCAN+rVV10.", "zero_point_term_to_add_eV": {"r²SCAN+rVV10": 0.13}}, {"quantity": "desorption energy of what leaves", "definition": "The energy of the products apart less that of the path's end. It includes the surface's relaxation afterwards, and no barrier to it was searched for.", "eV": {"r²SCAN+rVV10": 0.44, "CCSD(T) on a cluster": 0.39, "HSE06-D3(BJ)": 0.41, "rev-vdW-DF2": 0.39, "RPBE": -0.07, "ωB97M-V on a cluster": 0.41, "r²SCAN+rVV10 on a finer k-mesh": 0.44}, "agreement": "The slab's 3 methods with dispersion agree on the sign, and span 0.05 eV, or 11% of r²SCAN+rVV10's value. RPBE, without dispersion, has the opposite sign to r²SCAN+rVV10.", "zero_point_term_to_add_eV": {"r²SCAN+rVV10": -0.09}}], "rate_constants": {"about": "log₁₀ of rates in s⁻¹ over one saddle at one site, by harmonic transition-state theory. Each takes its method's energies, and r²SCAN+rVV10's quantum vibrations of the atoms that the zero-point terms cover, with those under 50 cm⁻¹ raised to that. The spread is that of the methods with dispersion. It isn't the whole error, since tunnelling, other paths, anharmonic motion and the other atoms' entropy are left out. None is given where a barrier is too low for the theory, or from a molecule that the method binds by under 3kT. They haven't been checked against measurements, and aren't rates of growth or etching.", "tables": [{"of": "From the path's start over the saddle. The molecule can desorb instead, so this doesn't rank gases by how readily they react.", "rates": [{"celsius": 25, "log10_per_second": {"r²SCAN+rVV10": -24.2, "CCSD(T) on a cluster": -31.7, "HSE06-D3(BJ)": -27.9, "rev-vdW-DF2": -24.1, "RPBE": -28.5, "ωB97M-V on a cluster": -28.5}, "spread_in_decades": 7.6}, {"celsius": 250, "log10_per_second": {"r²SCAN+rVV10": -9.1, "CCSD(T) on a cluster": -13.4, "HSE06-D3(BJ)": -11.2, "rev-vdW-DF2": -9.0, "RPBE": -11.5, "ωB97M-V on a cluster": -11.5}, "spread_in_decades": 4.4}, {"celsius": 600, "log10_per_second": {"r²SCAN+rVV10": -1.1, "CCSD(T) on a cluster": -3.7, "HSE06-D3(BJ)": -2.3, "rev-vdW-DF2": -1.0, "RPBE": -2.5, "ωB97M-V on a cluster": -2.5}, "spread_in_decades": 2.7}]}, {"of": "Backwards from the path's end over the saddle. The molecule can desorb instead, so this doesn't rank gases by how readily they react.", "rates": [{"celsius": 25, "log10_per_second": {"r²SCAN+rVV10": -46.1, "CCSD(T) on a cluster": -54.9, "HSE06-D3(BJ)": -48.1, "rev-vdW-DF2": -43.7, "RPBE": null, "ωB97M-V on a cluster": -50.2}, "spread_in_decades": 11.2}, {"celsius": 250, "log10_per_second": {"r²SCAN+rVV10": -22.5, "CCSD(T) on a cluster": -27.5, "HSE06-D3(BJ)": -23.7, "rev-vdW-DF2": -21.1, "RPBE": null, "ωB97M-V on a cluster": -24.9}, "spread_in_decades": 6.4}, {"celsius": 600, "log10_per_second": {"r²SCAN+rVV10": -10.0, "CCSD(T) on a cluster": -13.0, "HSE06-D3(BJ)": -10.7, "rev-vdW-DF2": -9.1, "RPBE": null, "ωB97M-V on a cluster": -11.4}, "spread_in_decades": 3.9}]}]}, "notes": ["A separate search over sites and conformers found no product of this equation alone that lies more than 0.05 eV below this path's."], "states": {"about": "All of these are r²SCAN+rVV10's, unless a key names another method. An atom's number is its place in the cell, and a bonded neighbour is any atom within about 1.3 times the sum of the covalent radii, which at a saddle can be a mere contact. Energies count from the surface before the step, with any arriving gas far away. An imaginary wavenumber is from DFT's curvature along a direction that the optimiser's model gave, so its size is roughly a lower limit. Stiff vibrations are the harmonic ones above 1300 cm⁻¹, of the atoms around the reacting bonds alone. A slab's gap and edges are those of the whole thin slab at its k-points, surface states and underside included, so they aren't the material's own. Where a molecule has no bound empty level, its LUMO is a state of its box. The dipole is the whole cell's, and is positive where its positive end is on top. Bader's charges are from VASP's smooth valence density, in basins that critic2 found, and in tests lay up to 0.23 e from those of our DFT code (about 6% of Si's, and 10% of H's). ", "in_order": [{"state": "the surface before the step", "is": "a minimum", "lengths_Å": {"Si79–C90": 1.85}, "stiff_vibrations_per_cm": [1447, 1453, 3032, 3105, 3135], "bonded_neighbours_Å": {"Si79": "O70 1.62, O80 1.64, O68 1.67, C90 1.85", "C90": "H91 1.09, H92 1.09, H93 1.09, Si79 1.85"}, "bader_charges_e": {"Si79": 3.11, "C90": -0.72}, "gap_eV": {"r²SCAN+rVV10": 6.14, "HSE06-D3(BJ)": 6.96}, "band_edges_from_the_vacuum_eV": {"r²SCAN+rVV10": {"highest_filled": -7.25, "lowest_empty": -1.11}, "HSE06-D3(BJ)": {"highest_filled": -7.94, "lowest_empty": -0.98}}, "dipole_e_Å": 0.11}, {"state": "the first arriving gas", "is": "a molecule of HF", "lengths_Å": {"F114–H115": 0.92}, "stiff_vibrations_per_cm": [4055], "bonded_neighbours_Å": {"F114": "H115 0.92", "H115": "F114 0.92"}, "bader_charges_e": {"F114": -0.77, "H115": 0.77}, "homo_lumo_gap_eV": {"r²SCAN+rVV10": 9.72, "HSE06-D3(BJ)": 10.73}}, {"state": "the second arriving gas", "is": "a molecule of HF", "lengths_Å": {"F116–H117": 0.92}, "stiff_vibrations_per_cm": [4055], "bonded_neighbours_Å": {"F116": "H117 0.92", "H117": "F116 0.92"}, "bader_charges_e": {"F116": -0.77, "H117": 0.77}, "homo_lumo_gap_eV": {"r²SCAN+rVV10": 9.72, "HSE06-D3(BJ)": 10.73}}, {"state": "the path's start", "is": "a minimum", "energy_eV": -0.94, "lengths_Å": {"Si79–F114": 3.47, "F116–H115": 1.67, "C90–H117": 3.69, "F114–H115": 0.94, "F116–H117": 0.96, "Si79–C90": 1.84}, "stiff_vibrations_per_cm": [1448, 1451, 3035, 3110, 3141, 3199, 3634], "bonded_neighbours_Å": {"Si79": "O70 1.62, O68 1.66, O80 1.68, C90 1.84", "C90": "H91 1.09, H93 1.09, H92 1.09, Si79 1.84", "F114": "H115 0.94", "H115": "F114 0.94", "F116": "H117 0.96", "H117": "F116 0.96"}, "bader_charges_e": {"Si79": 3.1, "C90": -0.81, "F114": -0.84, "H115": 0.81, "F116": -0.8, "H117": 0.77, "sum over the atoms from the gas": -0.06}, "gap_eV": {"r²SCAN+rVV10": 6.08, "HSE06-D3(BJ)": 6.95}, "dipole_e_Å": -0.31}, {"state": "the saddle", "is": "a saddle", "energy_eV": 1.29, "lengths_Å": {"Si79–F114": 1.94, "F116–H115": 1.14, "C90–H117": 1.32, "F114–H115": 1.15, "F116–H117": 1.23, "Si79–C90": 2.08}, "angles_deg": {"H115–F114–Si79": 103, "C90–Si79–F114": 83, "F114–H115–F116": 156, "H117–F116–H115": 82, "F116–H117–C90": 165, "Si79–C90–H117": 78}, "imaginary_wavenumber_per_cm": 1168, "stiff_vibrations_per_cm": [1367, 1452, 1499, 1615, 1946, 2996, 3070, 3147], "bonded_neighbours_Å": {"Si79": "O70 1.62, O80 1.63, O68 1.72, F114 1.94, C90 2.08", "C90": "H92 1.09, H91 1.09, H93 1.10, H117 1.32, Si79 2.08", "F114": "H115 1.15, Si79 1.94", "H115": "F116 1.14, F114 1.15", "F116": "H115 1.14, H117 1.23", "H117": "F116 1.23, C90 1.32"}, "bader_charges_e": {"Si79": 3.15, "C90": -0.66, "F114": -0.81, "H115": 0.74, "F116": -0.72, "H117": 0.52}, "gap_eV": {"r²SCAN+rVV10": 6.03, "HSE06-D3(BJ)": 6.86}, "dipole_e_Å": -0.02}, {"state": "the path's end", "is": "a minimum", "energy_eV": -2.14, "lengths_Å": {"Si79–F114": 1.61, "F116–H115": 0.93, "C90–H117": 1.09, "F114–H115": 1.82, "F116–H117": 2.71, "Si79–C90": 4.61}, "bonded_neighbours_Å": {"Si79": "O70 1.60, O80 1.62, O68 1.64, F114 1.61", "C90": "H117 1.09, H93 1.09, H91 1.09, H92 1.09", "F114": "Si79 1.61", "H115": "F116 0.93", "F116": "H115 0.93", "H117": "C90 1.09"}, "bader_charges_e": {"Si79": 3.24, "C90": 0.03, "F114": -0.85, "H115": 0.8, "F116": -0.81, "H117": 0.02}, "gap_eV": {"r²SCAN+rVV10": 6.25, "HSE06-D3(BJ)": 7.13}, "dipole_e_Å": -0.23}, {"state": "the surface after the step", "is": "a minimum", "lengths_Å": {"Si79–F114": 1.58}, "bonded_neighbours_Å": {"Si79": "F114 1.58, O70 1.60, O80 1.62, O68 1.65", "F114": "Si79 1.58"}, "bader_charges_e": {"Si79": 3.24, "F114": -0.85}, "gap_eV": {"r²SCAN+rVV10": 6.2, "HSE06-D3(BJ)": 7.06}, "band_edges_from_the_vacuum_eV": {"r²SCAN+rVV10": {"highest_filled": -7.54, "lowest_empty": -1.34}, "HSE06-D3(BJ)": {"highest_filled": -8.23, "lowest_empty": -1.17}}, "dipole_e_Å": -0.08}, {"state": "the first leaving gas", "is": "a molecule of CH₄", "lengths_Å": {"C90–H117": 1.09}, "bonded_neighbours_Å": {"C90": "H91 1.09, H117 1.09, H92 1.09, H93 1.09", "H117": "C90 1.09"}, "bader_charges_e": {"C90": 0.23, "H117": -0.06}, "homo_lumo_gap_eV": {"r²SCAN+rVV10": 9.7, "HSE06-D3(BJ)": 10.16}}, {"state": "the second leaving gas", "is": "a molecule of HF", "lengths_Å": {"F116–H115": 0.92}, "stiff_vibrations_per_cm": [4059], "bonded_neighbours_Å": {"H115": "F116 0.92", "F116": "H115 0.92"}, "bader_charges_e": {"H115": 0.77, "F116": -0.77}, "homo_lumo_gap_eV": {"r²SCAN+rVV10": 9.72, "HSE06-D3(BJ)": 10.73}}]}, "structures": {"about": "Positions in Å of the reacting groups and the atoms that hold them, with the vacuum along +z. The minima and saddles are r²SCAN+rVV10's. The slab is periodic in its plane, so two bonded atoms may be printed a cell apart.", "the path's start": "O68 11.71 6.21 13.41; O70 9.72 6.98 14.94; Si79 11.30 6.62 14.96; O80 12.07 8.07 15.36; C90 11.96 5.43 16.21; H91 11.98 4.40 15.86; H92 12.98 5.73 16.46; H93 11.37 5.48 17.13; F114 9.67 7.30 17.96; H115 9.87 8.14 17.58; F116 10.50 9.47 16.79; H117 11.12 9.02 16.20", "the saddle": "O68 11.80 6.21 13.58; O70 9.81 6.92 14.88; Si79 11.38 6.66 15.18; O80 12.25 8.00 15.48; C90 12.49 5.02 15.84; H91 11.71 4.45 15.33; H92 13.40 4.86 15.27; H93 12.53 4.43 16.77; F114 10.81 6.71 17.04; H115 11.80 6.77 17.61; F116 12.91 6.57 17.80; H117 12.79 5.93 16.76", "the path's end": "O68 11.69 6.22 13.40; O70 9.66 7.00 14.93; Si79 11.24 6.75 14.89; O80 12.08 8.05 15.36; C90 13.94 3.08 15.58; H91 12.98 3.10 15.07; H92 14.57 2.31 15.13; H93 13.79 2.85 16.64; F114 11.68 5.64 15.96; H115 13.27 5.96 16.80; F116 14.12 6.23 17.07; H117 14.43 4.05 15.50"}, "run_times": ["search for the step's paths with the learned potential PET-MAD and D3(BJ) (117 atoms): 2,156 s on 16 vCPUs (AMD EPYC).", "starts for a second search with the learned potential PET-MAD and D3(BJ) (117 atoms): 479 s on 8 vCPUs (AMD EPYC).", "searches for saddles and their ends with a learned potential, and not DFT (117 atoms): 27 s on one shared H100.", "single points on a second search's paths with the learned potential PET-MAD and D3(BJ) (117 atoms): 95 s on 4 vCPUs (AMD EPYC).", "search for the lowest product with the learned potential PET-MAD and D3(BJ), 2 runs (115 to 117 atoms): 228 to 267 s each on 16 vCPUs (AMD EPYC, Intel Xeon).", "first guesses at the step's saddles with the learned potential PET-MAD and D3(BJ) (115 atoms): 367 s on 16 vCPUs (Intel Xeon).", "relaxations with a learned potential, and not DFT (110 atoms): 17 s on one shared H100.", "checks of the proposed structures with the learned potential PET-MAD and D3(BJ) (115 atoms): 77 s on 8 vCPUs (AMD EPYC).", "search for adsorbed complexes with the learned potential PET-MAD and D3(BJ), 2 runs (117 atoms): 598 to 777 s each on 16 vCPUs (AMD EPYC, Intel Xeon).", "single points of a molecule or a capped cluster in HSE06-D3(BJ), ωB97M-V, r²SCAN+rVV10, in a triple-zeta basis, in PySCF, 8 runs (2 to 15 atoms): 10 to 193 s each on 8 vCPUs (AMD EPYC).", "CCSD(T) of a molecule or a capped cluster in a triple-zeta basis, with MP2 in a quadruple-zeta one, in PySCF, 5 runs (2 to 11 atoms): 6 to 99 s each on 8 vCPUs (AMD EPYC).", "CCSD(T) of a molecule or a capped cluster in a triple-zeta basis, with MP2 in a quadruple-zeta one, in PySCF, 3 runs (15 atoms): 213 to 226 s each on 16 vCPUs (AMD EPYC, Intel Xeon)."]}